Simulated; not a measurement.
{"formula": "Cs2Pu2F7", "space_group": "Cmmm", "property": "magnetic ordering temperature, exchange couplings and magnons", "method": {"name": "r²SCAN linear response, with a classical Monte Carlo", "program": "The DFT code and UppASD 6.0.2", "known_error": "Our tests had too few crystals with such spins to give its error, but a weak ferromagnet's temperature can be over ten times too high."}, "notes": ["These values belong to the calculated collinear order, which may well not be the real one, and another order would have others.", "The spins are turned slightly, with all the electrons free to relax, and the energy is mapped on E = −Σ J e·e over pairs of unit vectors, so a positive J favours parallel spins.", "The response is on a k-mesh of 500 points, with 122 empty bands and a smearing of 0.1 eV.", "The response leaves out the U with which the crystal was relaxed.", "The Curie–Weiss temperature is much rougher than an ordering temperature, and can have the wrong sign where couplings compete.", "The remaining notes are on the crystal's structure and ground state.", "The ground state's moments on plutonium are the spins alone, without the orbital moments that spin–orbit coupling brings. The real moments on plutonium, and their order, may be quite different, and in many such metals they vanish.", "r²SCAN+U can choose the wrong magnetic order, or give one to a crystal that really has none."], "caution": "Some of these results are doubtful; see the notes after them.", "values": {"curie_temperature_K": null}, "structure": {"cell": {"a": 7.95, "b": 8.816, "c": 6.76}, "sites": [["Cs", "4g", 0.2609, 0, 0], ["Pu", "4j", 0, 0.2252, 0.5], ["F", "2c", 0.5, 0, 0.5], ["F", "4k", 0, 0, 0.2928], ["F", "8m", 0.25, 0.25, 0.294]], "relaxed_in": "r²SCAN+U (U = 1 eV on Pu)", "starting_structure": "a calculated one from the Alexandria database"}, "ground_state": {"method": "r²SCAN+U", "program": "dft", "energy_above_hull_meV_per_atom": 62, "magnetic_order": "ferromagnetic", "kind_of_order_is_decided_in_this_method": false}, "notes_on_the_results": {"notes": ["Because of the f moments of Pu, none of the figures below is given as a value.", "An oxide or a halide without a gap is often a false metal, whose couplings can be far from the real crystal's.", "In this calculation it is a metal. Its spins are Pu 5.50 μB, with what they induce around them. Spin–orbit coupling is left out, and the functional describes the f moments of Pu badly, so what follows may be far from the truth.", "The chief couplings in meV, each with the first atom's number of such neighbours: Pu–Pu +1.41 (1 at 3.97 Å), +4.80 (2 at 4.00 Å), +2.38 (1 at 4.85 Å), +0.07 (4 at 5.94 Å), +0.01 (6 at 7.85 Å).", "All of one atom's couplings add up to: Pu +14.1 meV. The model fades them out between 7 and 14 Å, and each sum is of the faded ones, though the chief couplings are given whole.", "In the model this order is stable against every small turn, so no spiral, canting or other order lies lower.", "In a classical Monte Carlo (UppASD) it orders at 29 K, against 55 K in mean field. In one direction its order has next to no stiffness, since its layers or chains are hardly coupled or since couplings cancel, and a lone layer or chain of such spins never quite orders. So the Monte Carlo's figure is only an estimate: the temperature at which the order spreads across the finite sample that was simulated, or across one of its layers. Whether and where the real crystal orders would depend on its anisotropy and on quantum fluctuations, which are left out. The Curie–Weiss temperature is +55 K.", "Magnons, by UppASD's linear spin-wave theory without anisotropy: their band is 9.9 meV wide, and the stiffness D of ħω = Dq² is 9.3 meV Å², the geometric mean of three principal values that run from 1.6 to 31. That is an exchange stiffness A of 0.17 pJ/m. The higher magnons would be broadened by the electrons' spin flips.", "The remaining notes are on the crystal's structure and ground state.", "The lowest calculated mixture of competing phases rests on the fitted energy of Pu, with which that metal's compounds can be off by 1 eV for each of its atoms. Alloys and other metal-rich compounds of Pu are left out in r²SCAN+U, and one of them might lower the mixture.", "The magnetic order is undecided, since the lowest states are too close to rank with confidence.", "The crystal comes out as a metal with its U, which suits insulators: a U favours moments, and an order of charges or orbitals that would open a gap can be missed."]}, "run_times": {"this_property": ["r²SCAN single point (11 atoms, 60 k-points, spin-polarised, light settings): 16 s on 4 vCPUs (AMD EPYC).", "r²SCAN single point with exchange couplings (11 atoms, 500 k-points, spin-polarised): 50 min on 16 vCPUs (Intel Xeon).", "UppASD, classical Heisenberg Monte Carlo temperature scan with the model's ground state and spin waves (2 spins and 92 couplings per cell, supercells of some thousands of spins): 23 s on 16 vCPUs (AMD EPYC).", "Together these used 13 vCPU-hours."]}}